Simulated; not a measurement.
{"formula": "LaPt2Zn3", "space_group": "P6/mmm", "property": "surface energy and work function", "of": {"face": "(0 0 0 1)", "terminations": ["3 Zn, with LaPt2 at 2.11 Å beneath it as cut", "LaPt2, with 3 Zn at 2.11 Å beneath it as cut"]}, "method": {"name": "r²SCAN on a slab", "program": "dft", "known_error": "In our r²SCAN tests, work functions were 0.2 eV too low on average and up to 0.7 (37 faces of 16 crystals), and five elements' mean surface energies within 21% of measurement; compounds' are untested."}, "notes": ["The surface stress is rough: in our test on one face of a metal, it went from 0.8 to 1.9 N/m with the mesh and the thickness.", "The cut breaks 23.2 La–Zn (3.45 Å) and 23.2 Pt–Zn (2.63 Å) bonds per nm², for the two new faces together.", "The slab's two sides differ, so its energy and stress are their means, and any pair of numbers is in the order of the terminations.", "The slab is bare and stoichiometric. A learned potential (PET-OMat) chose its cut and starting positions, from which r²SCAN relaxed it, with its middle held. A reconstruction may have been missed, and no other thickness was tried.", "The values leave out spin–orbit coupling."], "structure": {"cell": {"a": 5.461, "c": 4.21}, "sites": [["La", "1a", 0, 0, 0], ["Pt", "2c", "1/3", "2/3", 0], ["Zn", "3g", 0.5, 0, 0.5]], "relaxed_in": "r²SCAN", "starting_structure": "a calculated one from the Open Quantum Materials Database", "slab": {"atoms": 24, "thickness_A": 16.8, "surface_cell": {"a": 5.46, "b": 5.46, "gamma": 120.0}}}, "values": {"mean_surface_energy_J_per_m2": 1.32, "work_function_eV": [4.38, 3.07], "mean_tensile_surface_stress_averaged_over_directions_N_per_m": 2.1, "outer_atoms_move_out_from_slab_middle_A": [{"Zn": -0.02}, {"La": 0.25, "Pt": -0.11}]}, "ground_state": {"method": "r²SCAN", "program": "dft", "energy_above_hull_meV_per_atom": 29, "magnetic_order": "none"}, "notes_on_the_results": {"notes": ["Another cut of this face gives 1.42 J/m²."]}, "run_times": {"this_property": ["The learned potential PET-OMat, first guess at the structure, which DFT may not use (6 atoms): 11 s on 4 vCPUs (AMD EPYC).", "The learned potential PET-OMat, screening and relaxations of candidate slabs, 3 runs (at most 112 atoms): from 36 s (1 face) to 3.0 min (12 faces) on 16 vCPUs (Intel Xeon), summing to 4.5 min.", "r²SCAN relaxation in a fixed cell, 5 runs (cell with vacuum): from 11 s (24 atoms, 49 k-points, 4 steps) to 1.8 min (30 atoms, 49 k-points, 5 steps) on 16 vCPUs, summing to 4.4 min.", "r²SCAN single point, 7 runs: from 12 s (24 atoms, 100 k-points, cell with vacuum) to 4.3 min (60 atoms, 48 k-points, cell with vacuum) on 16 vCPUs, summing to 8.0 min.", "r²SCAN single point, 3 runs (6 atoms): from 19 s (1,600 k-points) to 76 s (2,100 k-points) on 4 vCPUs (Intel Xeon), summing to 2.7 min.", "Together these used 4.7 vCPU-hours.", "These runs were for 5 cuts of its faces together."]}}